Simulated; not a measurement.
{"material": "amorphous Sb₅₁Ge₁₂Se₃₇", "family": "selector and phase-change alloys", "design": {"base": "Sb", "second": "Se", "second_percent": 37, "third": "Ge", "third_percent": 12, "fourth": null, "fourth_percent": 0}, "nominal_atomic_percent": {"Ge": 12.0, "Sb": 51.0, "Se": 37.0}, "method": "A learned potential (a NEP) cooled 6 melts of about 100 atoms (starting temperature 1200 K) at 0.7 K/ps, under 0.3 GPa, and another, PET-MAD, annealed them. r²SCAN+rVV10 then relaxed each glass's atoms and volume at 0 K. The melts were cooled under a load, which was chosen to bring six trial glasses near their measured densities. So fast a quench leaves more disorder than a real glass has, and the composition may really crystallise or unmix. The cells were relaxed in r²SCAN+rVV10 at one k-point, without spin, first by VASP and then more tightly by our DFT code, which moved a cell's atoms by up to 0.63 Å. The density, the neighbours, the spectrum and HSE06's levels are our DFT code's, of the cells as it left them. The moduli, the formation energy and any dielectric constant are VASP's, of the cells as VASP had left them. A cell counts as relaxed if no force is over 0.15 eV/Å. A learned potential proposes how the ions follow a strain or a field, and directions in which it slides are pinned. That can leave one cell's modulus a fifth too high. The moduli are Voigt's averages, an upper bound. Neighbours are counted within 0.4 Å of the sum of their covalent radii but not across four-membered rings, and their means are over the atoms. The mean bond length averages each kind of bond's median. The formation energy is from the elements' crystals and molecules, whose runs had their own cutoff and k-meshes, with no correction. The electrons' responses are plain r²SCAN's. The spectrum is our DFT code's, of independent electrons on a 2×2×2 mesh, with the empty bands raised by HSE06's shift. Tauc's line is fitted where α is 100,000 to 400,000 per cm. The index is at 1550 nm, from that spectrum alone. The index leaves out the defects' absorption, below the Tauc gap or under 0.25 eV in r²SCAN. A nearly gapless cell's index can be a fifth from the others'. In plain r²SCAN the mean gap of the cells is 0.46 eV at Γ, but 0.30 eV on the spectrum's mesh, so a gap at Γ can overstate a cell's band gap.", "check_against_measurements": {"summary": "Against measurements on chalcogenide films and glasses, this method's mean error, and its root-mean-square error in a change, were: density 3% low and 4% (32 cases, and 1 with no value); Young's modulus 14% low and 20% (32 cases); index 7% high and 11% (18 cases); dielectric constant κ 4% high and 24% (8 cases, and 2 with no value); Tauc gap 22% low and 29% (27 cases). Over amorphous materials of all sorts, they were 1% high and 2% for 50 bond lengths, and 1% high and 13% for 53 coordination numbers. Between like materials the Tauc gap did no better than predicting no change. There were too few cases to judge dielectric constant κ. No formation energy or thermal conductivity was compared. The check didn't have our DFT code's relaxation, spectra and levels, so the errors with those are untested.", "properties": {"density": {"bar": "met", "least_change_taken_as_resolved": "10%"}, "Young's modulus": {"bar": "missed, with an error in a change of 20%, against a bar of 13% and 44% for predicting no change", "least_change_taken_as_resolved": "22%"}, "refractive index": {"bar": "missed, with an error in a change of 11%, against a bar of 3.5% and 22% for predicting no change", "least_change_taken_as_resolved": "13%"}, "mean bond length": {"bar": "missed, with an error in a change of 2.7% among films, against a bar of 2% and 22% for predicting no change", "least_change_taken_as_resolved": "4%"}, "mean coordination number": {"bar": "missed, with an error in a change of 13% (15% among films), against a bar of 10% and 69% for predicting no change", "least_change_taken_as_resolved": "17%"}}, "failed": {"Tauc gap, between like materials": "an error in a change of 29%, against a bar of 9% and 24% for predicting no change"}}, "density_g_per_cm3": {"mean": 5.513, "standard_error": 0.03, "cells": 6}, "youngs_modulus_gpa": null, "refractive_index": {"mean": 4.542, "standard_error": 0.069, "cells": 6}, "tauc_gap_ev": {"mean": 0.568, "standard_error": 0.03, "cells": 6}, "mean_coordination": {"mean": 2.853, "standard_error": 0.009, "cells": 6}, "mean_bond_length_angstrom": {"mean": 2.694, "standard_error": 0.003, "cells": 6}, "formation_energy_ev_per_atom": {"mean": -0.049, "standard_error": 0.002, "cells": 6}, "reuss_lower_bound_on_youngs_modulus_gpa": null, "neighbours": {"Ge": {"Ge": {"number": 0.167, "median_distance_angstrom": 2.495}, "Sb": {"number": 1.181, "median_distance_angstrom": 2.697}, "Se": {"number": 2.417, "median_distance_angstrom": 2.417}}, "Sb": {"Ge": {"number": 0.278, "median_distance_angstrom": 2.697}, "Sb": {"number": 1.895, "median_distance_angstrom": 2.911}, "Se": {"number": 0.984, "median_distance_angstrom": 2.648}}, "Se": {"Ge": {"number": 0.784, "median_distance_angstrom": 2.417}, "Sb": {"number": 1.356, "median_distance_angstrom": 2.648}}}, "spectrum": {"note": "Near and below the gap it includes the defect states that so fast a quench leaves. There one cell's transition can dominate, and so coarse a mesh can exaggerate it. Points that those lowest transitions dominate are left out.", "photon_energy_ev": [0.1, 1.1, 1.6, 2.1, 2.6, 3.1, 3.6], "epsilon_2": [0.0, 7.814, 12.573, 15.772, 16.988, 16.902, 15.711]}, "each_cells_hse06_gap_between_levels_at_gamma_ev": [0.775, 0.549, 0.527, 0.53, 0.753, 0.83], "hse06_shift_of_the_spectrum_ev": 0.252, "each_cells_refractive_index": [4.379, 4.627, 4.665, 4.393, 4.772, 4.462], "notes_on_the_results": {"why_null": "Values of youngs_modulus_gpa and reuss_lower_bound_on_youngs_modulus_gpa that aren't known to be sound are left out.", "remarks": ["Cell 2 gave no response to a field. As VASP had left it, its gap in r²SCAN is under 0.25 eV, which is too narrow for a finite field.", "Cell 3 gave no response to a field. The electrons didn't reach self-consistency.", "Cell 4 gave no response to a field. As VASP had left it, its Born charges missed their sum rule by over 0.1 e an atom, as a stalled run's can, and it is left out.", "HSE06's highest filled and lowest empty levels at Γ may be a defect's.", "HSE06's shift is how much further apart it puts the six levels on each side of the gap, on average, than r²SCAN does.", "Tauc's line is fitted to the cells' mean r²SCAN spectrum of independent electrons, raised by HSE06's shift, where α is 100,000 to 400,000 cm⁻¹.", "The cells that have a spectrum have a mean density of 5.513 g/cm³.", "These cells' mean spectrum absorbs at the index's wavelength (α is about 40,000 cm⁻¹), so that figure is the real part."]}, "run_times": ["melt and quench on a learned NEP in LAMMPS, and an anneal on PET-MAD-S 1.6, 6 runs (98 to 102 atoms): 891 to 1,330 s each on 4 vCPUs (AMD EPYC).", "r²SCAN+rVV10 relaxation in our DFT code, 6 runs (98 to 102 atoms): 73 to 126 s each on 8 vCPUs (AMD EPYC).", "r²SCAN optical spectrum and HSE06 levels in our DFT code, 6 runs (98 to 102 atoms): 128 to 252 s each on 16 vCPUs (AMD EPYC, Intel Xeon)."]}